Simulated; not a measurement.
{"formula": "PrErS3", "space_group": "P2_1/m", "property": "Bader charges", "method": {"name": "r²SCAN, with Bader's analysis of the density", "program": "our DFT code", "known_error": "In our tests on ten compounds of lanthanides with 4f in the core, our DFT code's charge on the lanthanide was 0.03 to 0.08 e higher than VASP's, and no other element's differed by more."}, "notes": ["Sites are numbered by element in the order of the structure's list, and are given only where an element's atoms differ by 0.05 e or more.", "A Bader charge is not an oxidation state: in a salt it's usually smaller, and in an alloy it also counts how the atoms share the space.", "Our own script averages the atoms' charges, and gives any maximum of the density on a bond between two like atoms of a non-metal or metalloid to those atoms.", "The remaining notes are on the crystal's structure and ground state.", "Pr and Er are calculated as trivalent, with their 4f electrons held in the core, so those moments and levels are left out. Their PAW files are pslibrary's, regenerated with an added f projector that was set by agreement with VASP."], "values": {"mean_charges_e": {"Pr": 1.98, "Er": 1.97, "S": -1.32}, "charges_of_unlike_sites_e": {"S1": -1.28, "S2": -1.32, "S3": -1.32, "S4": -1.32, "S5": -1.29, "S6": -1.31, "S7": -1.36, "S8": -1.34, "S9": -1.3, "S10": -1.31, "S11": -1.32, "S12": -1.33}, "mean_basin_volumes_Å3": {"Pr": 19.3, "Er": 14.8, "S": 27.3}}, "structure": {"cell": {"a": 11.05, "b": 3.969, "c": 21.555, "beta": 101.4}, "sites": [["Pr", "2e", 0.0894, 0.25, 0.3636], ["Pr", "2e", 0.2014, 0.25, 0.037], ["Pr", "2e", 0.3075, 0.25, 0.2334], ["Pr", "2e", 0.6958, 0.25, 0.2662], ["Er", "2e", 0.0305, 0.25, 0.8511], ["Er", "2e", 0.1804, 0.25, 0.5458], ["Er", "2e", 0.4466, 0.25, 0.9165], ["Er", "2e", 0.5225, 0.25, 0.5874], ["S", "2e", 0.0362, 0.25, 0.229], ["S", "2e", 0.1262, 0.25, 0.6628], ["S", "2e", 0.2545, 0.25, 0.8237], ["S", "2e", 0.3641, 0.25, 0.4645], ["S", "2e", 0.454, 0.25, 0.1345], ["S", "2e", 0.495, 0.25, 0.7194], ["S", "2e", 0.6431, 0.25, 0.014], ["S", "2e", 0.6576, 0.25, 0.4016], ["S", "2e", 0.7481, 0.25, 0.6729], ["S", "2e", 0.796, 0.25, 0.8649], ["S", "2e", 0.915, 0.25, 0.5365], ["S", "2e", 0.9418, 0.25, 0.0558]], "relaxed_in": "r²SCAN", "starting_structure": "a calculated one from the Materials Project"}, "ground_state": {"method": "r²SCAN", "program": "our DFT code", "energy_above_hull_meV_per_atom": 0, "magnetic_order_without_4f_moments": "none"}, "notes_on_the_results": {"notes": ["The remaining notes are on the crystal's structure and ground state.", "At its size, the gap in r²SCAN is typically 20 to 40% too narrow, by our tests, and can be under half the real one."]}, "run_times": {"this_property": ["Our DFT code, r²SCAN single point with Bader charges (40 atoms, 48 k-points): 48 s on 16 vCPUs (AMD EPYC)."]}}